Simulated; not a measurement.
{"formula": "LaMgNi8B2", "space_group": "P6/mmm", "property": "optical response and colour of a metal", "method": {"name": "r²SCAN", "program": "dft", "known_error": "In our tests on 21 metals, its reflectance near 633 nm missed the measured one by 4 percentage points in the median, but by 19 to 28 in copper, TiN and AuAl₂, and in an earlier test by 38 in VN."}, "notes": ["The spectrum is that of independent particles, without local fields or spin–orbit coupling. The free electrons' damping isn't calculated, but taken as 0.1 eV. The transitions between bands are smeared by 0.1 eV, and their lifetimes, which would smooth peaks and dips, are left out.", "A reflectance is a flat surface's at normal incidence, and the colour is that of its mirror reflection in daylight. They and ε are means over polarisations. The film is free-standing and has that mean ε, and the sunlight is AM1.5G. The sphere is far smaller than the wavelength, and a value for a range is a mean over photon energy.", "r²SCAN misplaces the f levels of La, so the transitions from or to them are unreliable.", "The lowest plasmon is taken as the first energy at which ε₁ rises through zero with an ε₂ under 2, or under 5 if that zero is sharp. The strongest peak of energy loss can lie far higher. Over 8 eV ε₁ often grazes zero, so the plasmon can be many eV wide, and another zero could have counted. Its energy hasn't been tested against measurement."], "structure": {"cell": {"a": 4.951, "c": 6.821}, "sites": [["La", "1a", 0, 0, 0], ["Mg", "1b", 0, 0, 0.5], ["Ni", "2c", "1/3", "2/3", 0], ["Ni", "6i", 0.5, 0, 0.3003], ["B", "2d", "1/3", "2/3", 0.5]], "relaxed_in": "r²SCAN", "starting_structure": "a calculated one, made by putting other elements into a structure from the Materials Project or the Crystallography Open Database and relaxing it with the learned potential PET-OMat"}, "values": {"unscreened_plasma_energy_of_free_electrons_eV": 2.87, "least_unscreened_plasma_energy_over_polarisations_eV": 2.11, "polarisation_of_plasmon_and_onset": "along c", "lowest_plasmon_eV": 12.21, "interband_onset_eV": null, "reflectance_percent": {"450 nm": 52, "550 nm": 62, "633 nm": 63, "650 nm": 62}, "permittivity_at_633_nm": {"ε1": -6.9, "ε2": 26}, "interband_ε2": {"0.5 eV": 69, "0.75 eV": 59, "1 eV": 51, "1.25 eV": 40, "1.5 eV": 31, "2 eV": 24, "3 eV": 10, "5 eV": 8.3}, "plasmonic_quality_−ε1/ε2_at_633_nm": 0.27, "colour_CIELAB": {"L*": 83, "a*": -1, "b*": 8, "C*": 8}, "sunlight_absorbed_by_an_opaque_piece_percent": 38, "daylight_through_a_10_nm_film_percent": 24, "width_of_hyperbolic_range_eV": 0.0, "absorption_of_a_small_sphere_in_water_um2_per_um3": {"400 to 700 nm": 19, "700 to 1350 nm": 4.0}, "mean_interband_ε2_from_800_to_2500_nm": 49}, "ground_state": {"method": "r²SCAN", "program": "dft", "energy_above_hull_meV_per_atom": 0, "magnetic_order": "none"}, "notes_on_the_results": {"notes": ["The free electrons' plasma energy is 2.87 eV (2.1 across c and 4.0 along c). The plasmon is given for light polarised along c, where the crystal conducts best. That polarisation's ε₁ first rises through zero at 4.11 eV, but with an ε₂ of 7.6 that is too damped to count as a plasmon. The lowest zero that is sharp, or has little loss, is the plasmon at 12.21 eV.", "Up to 8 eV, the mean ε₂ of the transitions between bands has a local peak of 9.2 at 4.7 eV. For light polarised along c, the ε₂ of the transitions between bands is already over 1 at 0.3 eV, the lowest energy that is looked at, so no onset is given. A clear window, in which it stays under 1 just above the plasmon, is looked for only where the plasmon lies under 5 eV.", "Between 0.5 and 5 eV, a small sphere of it in water absorbs with its most prominent peak at 3.92 eV, where its cross-section for each volume is 51 μm² per μm³ and ε is −1.2 + 7.4i for the polarisation that absorbs most. The sphere's plasmon needs ε₁ near −3.5 and a small ε₂.", "From 0.3 eV, the lowest energy that is looked at, to 1.23 eV, ε₁ is negative for one polarisation and positive for another, and that is the widest of several such stretches. But to count as hyperbolic it has to be larger in size than ε₂ in both, and no such range is 0.05 eV wide. Within that stretch it comes nearest at 0.52 eV, where ε is 45 + 65i across c and −52 + 93i along c."]}, "run_times": {"this_property": ["r²SCAN single point with independent-particle optics (12 atoms, 567 k-points, 186 bands, k·p interpolation between the k-points): 2.2 min on 4 vCPUs (AMD EPYC)."]}}